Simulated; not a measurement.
{"formula": "ZnCr5Se8", "space_group": "F-43m", "property": "lattice thermal conductivity", "of": {"temperature_K": 600}, "method": {"name": "the phonons' Boltzmann equation with three-phonon, four-phonon and isotope scattering but none by electrons or spins, and wave-like tunnelling between branches, on forces from r²SCAN", "program": "The DFT code, phono3py 4.13 and FourPhonon 1.3, with our own scripts for the force constants", "known_error": "In our test on six metals, against the lattice's part in published calculations that have the electrons' scattering, three came within 15% and three were about 2 to 4 times too high, and four carbides and nitrides that we checked for their high values were 4 to 9 times too high."}, "notes": ["The crystal is taken as perfectly ordered, and any mixing of its elements on one kind of site, as in a solid solution, would usually lower the conductivity, and greatly if their masses differ widely.", "The conductivity is a mean over directions, for the perfect lattice as it is at 0 K, whether or not that survives to this temperature.", "The force constants were fitted to the forces in 56 randomly displaced supercells, without the long-range forces of Born charges, which need a gap.", "The forces are those of the ferromagnetic state that was calculated, at 0 K. Heat that the spins carry is left out, and so is their scattering of phonons. That scattering would lower the lattice's part, above all where the spins are disordered.", "In r²SCAN the crystal has no gap, or one of under 0.1 eV. Heat that electrons carry, which is most of a good metal's, is left out, and so is their scattering of phonons. In our test, InAs, InSb and black phosphorus, whose calculated gaps are under 0.1 eV, came within 13% of their measured conductivities. Cu, TiC and θ-TaN came within 15% of the lattice's part in published calculations that have that scattering, but W was 4 times as high. Al was about 2 to 3.5 times as high as published even without it. TiN, HfN, TaC and NbC, which were checked for their high values, were 4 to 9 times as high as published lattice parts.", "The strongest bonds set the cubic forces' share, which says little of a loosely held atom.", "The carriers' medians are weighted by the heat that each mode carries, and that of the free path needn't be the product of the other two. These medians follow whichever modes still carry the heat, so more scattering can raise them.", "Branches are counted from the lowest at each wavevector.", "The phonons' mesh has 729 wavevectors, and a listed mode's share of the heat is that of all its equivalent wavevectors together. The modes nearest Γ also stand for the longer waves that the mesh misses, so their shares, and those of the lowest frequencies, depend on the mesh.", "Tunnelling between branches is in the conductivity, and is left out of the shares of the heat and of the medians.", "An element's sites are numbered in the order in which the structure lists them.", "The heat capacity and the diffusivity too are the vibrations' alone.", "The supercells' electrons are smeared by 0.2 eV, which weakens any anomaly that comes from the Fermi surface.", "Wavevectors q are in the reciprocal axes of the conventional cell.", "The remaining notes are on the crystal's structure and ground state.", "Without a U, r²SCAN can turn an insulating sulfide or selenide with moments into a metal, as r²SCAN did GaV₄S₈ in our tests, though most such metals had no gap in HSE06 either.", "r²SCAN can give a metal moments that are too large, or that the real one lacks, and can choose the wrong order.", "r²SCAN's large moments on Cr made several metals' volumes over 5% too large in our tests."], "caution": "Some of these results are doubtful; see the notes after them.", "values": {"conductivity_W_per_m_K": 2.6, "isotopically_pure_conductivity_W_per_m_K": 2.6, "conductivity_in_100_nm_grains_W_per_m_K": 1.8, "frequency_below_which_heat_is_carried_in_100_nm_grains_cm-1": {"50%": 50, "90%": 119}, "percent_of_heat_by_the_lowest_three_branches_in_100_nm_grains": 77, "lattice_thermal_diffusivity_mm2_per_s": 1.4, "isochoric_heat_capacity_MJ_per_m3_K": 1.93, "heat_carriers": {"median_free_path_nm": 32, "median_speed_km_per_s": 2.4, "median_lifetime_ps": 10, "percent_of_heat_capacity_that_carries_half_the_heat": 0.68}, "frequency_below_which_heat_is_carried_cm-1": {"50%": 42, "90%": 98}, "percent_of_heat_by_frequency_cm-1": {"0 to 20": 11, "20 to 40": 35, "40 to 60": 28, "60 to 80": 10, "80 to 100": 5, "100 to 120": 3, "120 to 140": 3, "over 140": 4}, "percent_of_heat_by_branch": {"1": 21, "2": 32, "3": 31, "4": 2, "5": 2, "6": 2, "7 to 42": 10}, "modes_that_carry_the_most_heat": [{"branch": 3, "at": "q = (1/9, 1/9, 1/9)", "equivalent_wavevectors": 8, "frequency_cm-1": 29, "speed_km_per_s": 4.7, "lifetime_ps": 47, "percent_of_heat": 12.0}, {"branch": 3, "at": "q = (1/3, 1/9, 1/9)", "equivalent_wavevectors": 24, "frequency_cm-1": 50, "speed_km_per_s": 4.1, "lifetime_ps": 10, "percent_of_heat": 4.3}, {"branch": 2, "at": "q = (2/9, 2/9, 0)", "equivalent_wavevectors": 12, "frequency_cm-1": 24, "speed_km_per_s": 2.4, "lifetime_ps": 50, "percent_of_heat": 4.0}, {"branch": 1, "at": "q = (2/9, 0, 0)", "equivalent_wavevectors": 6, "frequency_cm-1": 17, "speed_km_per_s": 2.4, "lifetime_ps": 84, "percent_of_heat": 4.0}, {"branch": 2, "at": "q = (2/9, 0, 0)", "equivalent_wavevectors": 6, "frequency_cm-1": 17, "speed_km_per_s": 2.4, "lifetime_ps": 84, "percent_of_heat": 4.0}, {"branch": 3, "at": "q = (2/9, 2/9, 0)", "equivalent_wavevectors": 12, "frequency_cm-1": 44, "speed_km_per_s": 4.1, "lifetime_ps": 14, "percent_of_heat": 3.3}, {"branch": 2, "at": "q = (1/3, 1/9, 1/9)", "equivalent_wavevectors": 24, "frequency_cm-1": 26, "speed_km_per_s": 2.2, "lifetime_ps": 26, "percent_of_heat": 3.2}, {"branch": 3, "at": "q = (2/9, 0, 0)", "equivalent_wavevectors": 6, "frequency_cm-1": 29, "speed_km_per_s": 4.0, "lifetime_ps": 18, "percent_of_heat": 2.5}], "heat_capacity_weighted_anharmonic_linewidth_percent_of_frequency": 2.7, "that_linewidth_without_four_phonon_scattering_percent": 1.6, "cubic_forces_at_classical_thermal_displacements_percent_of_harmonic": 27, "four_phonon_percent_of_heat_carrying_phonons_scattering": 10, "tunnelling_percent_of_conductivity": 10}, "structure": {"cell": {"a": 10.573}, "sites": [["Zn", "4a", 0, 0, 0], ["Cr", "4c", 0.25, 0.25, 0.25], ["Cr", "16e", 0.625, 0.625, 0.625], ["Se", "16e", 0.3847, 0.3847, 0.3847], ["Se", "16e", 0.8656, 0.8656, 0.8656]], "relaxed_in": "r²SCAN", "starting_structure": "a calculated one from the Alexandria database"}, "ground_state": {"method": "r²SCAN", "program": "dft", "energy_above_hull_meV_per_atom": 27, "magnetic_order": "ferromagnetic"}, "notes_on_the_results": {"notes": ["Its phonons live so long that scattering by electrons, which is left out, may well dominate. So the conductivity may be several times too high, and fall too fast with temperature.", "The conductivity would be 11% higher without four-phonon scattering, and 2% lower in the relaxation-time approximation.", "Our own correction for the longest sound waves, which phono3py's mesh samples poorly, gives 12% of the conductivity.", "The grains' walls are taken to scatter every phonon. The conductivity in grains includes 0.25 W/(m K) of tunnelling, which was calculated again with the walls' scattering added to the modes' widths.", "Tunnelling isn't calculated again for the mean values without four-phonon scattering and with one isotope of each element, but is held at 0.26 W/(m K).", "By the fitted force constants, the lowest optical mode at Γ is 95 cm⁻¹, with 73% of its kinetic energy on Se (39% on Se1 and 34% on Se2) and 27% on Cr (27% on Cr2); and the lowest mode of the waves that double the cell, at L, is 41 cm⁻¹, moving the atoms mostly across the wavevector, with 72% of its kinetic energy on Se (40% on Se1 and 32% on Se2) and 24% on Cr (21% on Cr2). A mode can be low because its atoms are heavy, so these shares needn't show which atom is held most loosely. But a separate calculation by frozen waves gave 30 cm⁻¹ for the lowest mode of the waves that double the cell. So at least one of the two calculations is off there, and the conductivity may be too.", "A separate calculation of its harmonic spectrum, by frozen waves, found no imaginary mode at its own wavevectors.", "The remaining notes are on the crystal's structure and ground state.", "The gap depends on the magnetic order: on the k-points of the final runs in r²SCAN, an order with opposed spins at +19.4 meV per Cr has a gap of about 0.4 eV, where the given order has none.", "The Cr ions lie on a symmetry axis and, by a rough count from the net moment, may have their d level partly filled, and no run started from a Jahn–Teller distortion that alternates from ion to ion. So r²SCAN could have missed a gap that needs such a distortion, or an order of the orbitals or charges.", "The ground state's Fermi level lies about 0.4 eV below a gap of about 0.3 eV, with 1 hole between them for every 14 atoms."]}, "run_times": {"this_property": ["Drawing of randomly displaced supercells: 1 s on 4 vCPUs (AMD EPYC).", "r²SCAN single point, 60 runs (spin-polarised): from 58 s (42 atoms, 24 k-points) to 4.0 min (70 atoms, 30 k-points) on 16 vCPUs (AMD EPYC), summing to 2.0 h.", "phono3py and FourPhonon, phonon Boltzmann transport with three-phonon scattering and randomly sampled four-phonon processes, after a fit of force constants to given forces (14 atoms, 729 three-phonon q-points): 2.8 min on 16 vCPUs (AMD EPYC).", "Together these used 32 vCPU-hours."]}}